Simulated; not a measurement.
{"fragment": "MoN(PF3)3", "formula": "MoP3NF9", "face": "β-Mo₂N(001)", "about": "Part of a network of reactions for the thermal atomic layer deposition of Mo2N on itself. The slab was cut from the crystal at rev-vdW-DF2's lattice (a = 4.244, c = 7.987 Å), and is 10.3 Å thick, with its lowest 67% of atoms held and Mo and N outermost. In rev-vdW-DF2 it had the lowest surface energy of 12 endings with the film's own formula, of 8 low-index faces that aren't polar, each in its smallest cell. In rev-vdW-DF2's tests of this slab with Cl, CO and an adatom, a finer k-mesh than the energies' moved an energy of adsorption by up to 0.03 eV (1.3%), a wider cell (where the site was the same) by 0.01 eV (0.4%), and more held layers by 0.01 eV (0.6%), where the percentages are of those energies' mean size. In rev-vdW-DF2 3.5% of the bulk crystal's phonon modes are imaginary, down to 125i cm⁻¹, so it may distort, though this slab didn't. By that functional's static energies this ending would take up more N wherever the film is stable, so a lone fragment here binds to a face that would probably be partly covered. Vibrations are taken on a rigid slab, so by the reduced mass the stretch of a bond to one of its N, other than H's, can be a quarter or more too low. The film is taken to be this form of the crystal, though it may grow in another, or be amorphous.", "method": "Plane-wave PAW DFT. rev-vdW-DF2 made the structures and vibrations, from starts that learned potentials proposed, and r²SCAN+rVV10, optB88-vdW and RPBE are single points on those structures. optB88-vdW is close kin to rev-vdW-DF2, so their agreement shows little, and RPBE has no dispersion, so it binds large fragments too weakly. A star marks what is adsorbed. Each fragment is alone in its cell on a clean face, where a film that grows is crowded and rough. Energies are electronic, with no zero-point energy unless they say so. The slab is Mo108N54, with its lowest 108 atoms held, in a cell of 1.62 nm² by 27.5 Å, with a dipole correction. Its k-mesh is 2×2 shifted for structures and 2×2 shifted for energies, which are extrapolated from a Gaussian smearing of 0.2 eV. Each energy had a search for lower electronic states. rev-vdW-DF2's also tested for a magnet, and the other methods have spin only where it found one. Free molecules and solids were relaxed in rev-vdW-DF2 too, in cells and meshes of their own, and each method has one cutoff for them and the slab. Atoms count as bonded within 1.22 times the sum of their covalent radii plus 0.1 Å, and hollows of different stacking aren't told apart. Wavenumbers are with the slab held still, so by the reduced mass the stretch of a bond to one of its atoms is too low, by up to about half where that atom is much the lighter.", "search": "The learned potential PET-MAD relaxed 112 starts, which were made by docking it at random sites. It then tried 96 changes to the lowest. Another learned potential relaxed 144 more starts. DFT relaxed 4 of the proposed structures.", "known_errors": ["Against 9 binding energies of H, O and small molecules on Ru, Rh and Ir, derived from measurements, the mean absolute error was 0.33 eV (29% of the mean size) in rev-vdW-DF2, 0.49 (43%) in r²SCAN+rVV10, 0.33 (29%) in optB88-vdW and 0.29 (25%) in RPBE. In rev-vdW-DF2, all of them were too strong. RPBE's error is mostly that of NH₃ and two alkanes, which it binds too weakly or not at all. In rev-vdW-DF2, 7 differences between them of over 0.2 eV (0.61 on average) were 25% off, and 100% had the right sign. So rev-vdW-DF2 missed our pass mark (0.2 eV and 25%, with differences under 50% off and 85% right in sign). Trends between faces are barely tested. No measured case had a halogen, a precursor or a large ligand, or was on Mo or a compound.", "In all 26 whole reactions that were checked against tabulated enthalpies (of metal halides, carbonyls and RuO₄), all four methods put the way from the gaseous precursor to the film too far uphill, by a mean 1.6 to 1.9 eV a molecule (47% to 57% of the mean size). Their spread doesn't show this error, and how it's shared among the steps is unknown.", "A random 75 early fragments were searched again, about three times as hard and from another seed. In rev-vdW-DF2 that found a state over 0.1 eV lower (3% of a mean formation energy) in 6 of them, by at most 0.8 eV. The larger ones among them had had about 50 to 65 starts on PET-MAD, where later ones have 112."], "first_starts_that_became_something_else_on_PET-MAD": {"Mo(PF2)N(PF3)2* + F*": 15, "Mo(PF2)2NF(PF3)* + F*": 9, "Mo(PF2)2N(PF3)* + 2 F*": 9, "Mo(PF2)NF(PF3)2*": 7, "others": 32}, "formation_energy_eV": {"reaction": "Mo(solid) + 9 HF(g) + 3 PH3(g) + NH3(g) → MoN(PF3)3* + 10.5 H2(g)", "rev-vdW-DF2": -7.28, "r²SCAN+rVV10": -8.22, "optB88-vdW": -7.92, "RPBE": -3.74, "range": "4.48 eV, 66% of their mean size (0.94 eV without RPBE)", "signs": "agree"}, "in_rev-vdW-DF2": {"bonded": "Mo to 3 Mo and 1 N; F to 1 Mo (×3); N to 3 Mo", "bonds_to_the_slab_Å": {"Mo1–N(s)": [2.21], "Mo1–Mo(s)": [2.66, 3.11, 3.15], "F2–Mo(s)": [2.52], "F4–Mo(s)": [2.27], "F13–Mo(s)": [2.4], "N14–Mo(s)": [2.02, 2.14, 2.24]}, "own_bonds_Å": {"Mo1–P3": 2.23, "F2–P3": 1.68, "P3–F4": 1.73, "P3–F5": 1.59, "Mo1–P7": 2.32, "F6–P7": 1.58, "P7–F8": 1.59, "P7–F9": 1.59, "Mo1–P11": 2.27, "F10–P11": 1.59, "P11–F12": 1.59, "P11–F13": 1.69, "Mo1–N14": 2.23}, "bader_charge_e": -1.66, "bader_charges_e": {"Mo1": 0.72, "F2": -0.81, "P3": 1.79, "F4": -0.79, "F5": -0.79, "F6": -0.79, "P7": 2.24, "F8": -0.8, "F9": -0.8, "F10": -0.79, "P11": 2.0, "F12": -0.81, "F13": -0.81, "N14": -1.24}, "work_function_eV": {"clean": 4.16, "with_it": 4.9}, "d_band_centre_of_the_bonded_atoms_when_clean_eV": -0.32, "largest_move_of_a_slab_atom_Å": 0.27, "wavenumbers_cm-1": "25 27 32 42 62 66 79 89 96 106 133 142 177 194 200 206 214 221 286 305 316 320 342 353 355 360 369 379 426 459 480 485 494 501 543 573 773 783 789 802 810 851", "poses_and_their_eV_above_it_on_the_structures_mesh": [["Mo to 3 Mo and 1 N; F to 1 Mo (×3); N to 3 Mo", 0.0], ["Mo to 4 Mo and 1 N; F to 1 Mo; N to 2 Mo", 0.05], ["Mo to 4 Mo and 1 N; F to 1 Mo; P to 1 Mo; N to 2 Mo", 0.06], ["Mo to 4 Mo and 1 N; F to 1 Mo (×2); N to 2 Mo", 0.06]], "structure_Å": "Mo1 0.00 0.00 1.88; F2 3.38 0.96 2.09; P3 1.77 1.20 2.49; F4 1.96 2.84 1.98; F5 2.16 1.59 3.98; F6 -0.68 0.54 5.21; P7 -1.18 0.75 3.73; F8 -1.49 2.31 3.84; F9 -2.68 0.27 3.94; F10 0.04 -2.46 4.29; P11 0.63 -1.92 2.91; F12 2.11 -2.44 3.18; F13 0.18 -3.31 2.05; N14 -1.62 1.08 0.79; Mo(s) -0.07 1.18 -0.51; N(s) -0.02 -1.03 -0.07; Mo(s) -2.21 -0.73 -0.18; Mo(s) 2.12 -0.96 -0.24; Mo(s) 4.20 1.13 -0.30; Mo(s) 2.12 3.25 -0.25; Mo(s) -0.04 -3.13 -0.32; Mo(s) -2.17 2.99 -0.22"}, "doubts": ["Some of these results are doubtful; see the notes after them."], "notes_on_the_results": {"doubts": ["It had the program's warning on its electronic state: density in vacuum."]}, "run_times": ["a search for a fragment's poses with the learned potential PET-MAD (176 atoms): 2,929 s on 16 vCPUs (Intel Xeon).", "relaxations with a learned potential, and not DFT (176 atoms): 43 s on one shared H100.", "rev-vdW-DF2 relaxation of a slab, 5 runs (162 to 176 atoms): 446 to 1,391 s each on 16 vCPUs (AMD EPYC, Intel Xeon).", "rev-vdW-DF2 single point on a slab, with a search for lower electronic states, 4 runs (162 to 176 atoms): 73 to 2,492 s each on 16 vCPUs (AMD EPYC, Intel Xeon).", "r²SCAN+rVV10 single point on a slab, with a search for lower electronic states, 2 runs (162 to 176 atoms): 229 to 349 s each on 16 vCPUs (AMD EPYC, Intel Xeon).", "optB88-vdW single point on a slab, with a search for lower electronic states, 2 runs (162 to 176 atoms): 88 to 103 s each on 16 vCPUs (AMD EPYC, Intel Xeon).", "RPBE single point on a slab, with a search for lower electronic states, 2 runs (162 to 176 atoms): 68 to 81 s each on 16 vCPUs (AMD EPYC).", "rev-vdW-DF2 force constants of an adsorbate by finite differences in the DFT code, 3 runs (176 atoms): 1,490 to 2,087 s each on 16 vCPUs (AMD EPYC, Intel Xeon)."]}